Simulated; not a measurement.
{"formula": "La3NiRh2InSn2", "space_group": "Amm2", "property": "plasma frequency and Fermi velocity", "method": {"name": "r²SCAN", "program": "The DFT code and BoltzTraP2 26.3.1", "known_error": "In our tests on 28 metals, its plasma frequencies missed the measured ones by 13% in the median and were mostly too high, most of all in the magnets Fe and FeSn, at 1.7 and 2.6 times the measured."}, "notes": ["BoltzTraP2 interpolated the bands from 3224 irreducible k-points. The sums over the Fermi surface are at 300 K, without spin–orbit coupling. The plasma frequency is Drude's, unscreened. All electrons are taken to have one mean free path λ, which isn't calculated. Correlations that make electrons heavier are left out."], "values": {"plasma_frequency_eV": 2.87, "rms_fermi_velocity_1e5_m_per_s": 3.13, "resistivity_times_mean_free_path_1e-16_ohm_m2": 20.7, "lowest_plasma_frequency_eV": 2.41, "highest_plasma_frequency_eV": 3.38, "resistivity_times_mean_free_path_along_best_axis_1e-16_ohm_m2": 15.8, "resistivity_times_mean_free_path_along_worst_axis_1e-16_ohm_m2": 27.5}, "structure": {"cell": {"a": 4.174, "b": 12.989, "c": 7.541}, "sites": [["La", "2a", 0, 0, 0], ["La", "4d", 0, 0.2089, 0.3763], ["Ni", "2a", 0, 0, 0.594], ["Rh", "4e", 0.5, 0.1688, 0.0783], ["In", "2b", 0.5, 0, 0.3439], ["Sn", "4e", 0.5, 0.119, 0.7017]], "relaxed_in": "r²SCAN", "starting_structure": "a calculated one from the Open Quantum Materials Database"}, "ground_state": {"method": "r²SCAN", "program": "dft", "energy_above_hull_meV_per_atom": 2, "magnetic_order": "none"}, "notes_on_the_results": {"notes": ["The plasma frequency is 3.38 eV along a, 2.74 along c and 2.41 along b, with a root mean square of 2.87. On their own k-mesh, these sums have 0.73 states per eV and atom at the Fermi level.", "The resistivity times λ is 15.8 × 10⁻¹⁶ Ω m² along a, 22.0 along c and 27.5 along b, with a harmonic mean of 20.7."]}, "run_times": {"this_property": ["r²SCAN single point with band energies (9 atoms, 224 k-points, bands at 73 k-points): 36 s on 4 vCPUs (AMD EPYC).", "r²SCAN single point with band energies, 10 runs (9 atoms, 224 k-points): from 17 s (bands at 180 k-points) to 62 s (bands at 1,075 k-points) on 16 vCPUs (AMD EPYC), summing to 7.3 min.", "BoltzTraP2, band interpolation and Boltzmann transport, 4 runs (9 atoms): from 4 s (7 bands, 180 irreducible k-points) to 6 s (7 bands, 1,218 irreducible k-points) on 4 vCPUs (AMD EPYC), summing to 19 s.", "BoltzTraP2, band interpolation and Boltzmann transport (9 atoms, 7 bands, 3,224 irreducible k-points): 53 s on 32 vCPUs (AMD EPYC).", "Together these used 2.5 vCPU-hours."]}}